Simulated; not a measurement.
{"formula": "IrZnGa4", "space_group": "I4/mcm", "property": "electric field gradients and quadrupole couplings", "method": {"name": "r²SCAN", "program": "dft", "known_error": "In our tests on 74 crystals, 83 quadrupole couplings of various elements lay typically 10% from the measured ones, and within 25% four times in five, though small ones can be far off."}, "notes": ["Spin–orbit coupling is left out, which can move the gradients at and beside Ir. In our tests it moved some heavy elements' by next to nothing, and Bi's in Bi₂Se₃ by over half."], "caution": "Some of these results are doubtful; see the notes after them.", "structure": {"cell": {"a": 6.31, "c": 9.888}, "sites": [["Ir", "4a", 0, 0, 0.25], ["Zn", "4c", 0, 0, 0], ["Ga", "16l", 0.1494, 0.6494, 0.1415]], "relaxed_in": "r²SCAN", "starting_structure": "a calculated one from the Alexandria database"}, "values": {"sites": null}, "ground_state": {"method": "r²SCAN", "program": "dft", "energy_above_hull_meV_per_atom": 38, "magnetic_order": "none"}, "notes_on_the_results": {"notes": ["The gradients are for atoms at rest. Vzz is the tensor's principal value of largest size, in 10²¹ V/m², and η its asymmetry. C_Q is the size of eQVzz/h, for ¹⁹¹Ir, which has spin 3/2 and Q = +816 mb (Stone, IAEA, INDC(NDS)-0833, 2021). None is given as a value, since a gradient at Ir didn't settle.", "The gradient at Ir didn't settle, since its Vzz of about +0.27 changes by 0.31 on a coarser mesh of k-points.", "Vzz at other sites: Zn −11.2, Ga −5.37 (with η = 0.86, so of unsure sign).", "At another element's site that isn't called unsure, a coarser mesh of k-points may change the gradient by up to a quarter, or by 0.04 × 10²¹ V/m² where it is small."]}, "run_times": {"this_property": ["r²SCAN single point with electric field gradients (12 atoms, 10×10×10 k-mesh, 800 eV cutoff): 42 s on 16 vCPUs (AMD EPYC).", "r²SCAN single point with electric field gradients (12 atoms, 432 k-points, 800 eV cutoff): 45 s on 4 vCPUs (AMD EPYC).", "Together these used 14 vCPU-minutes."]}}